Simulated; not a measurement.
{"formula": "KTaO3", "space_group": "Pm-3m", "property": "spin–orbit splittings at the band edges", "method": {"name": "r²SCAN with spin–orbit coupling", "program": "dft", "known_error": "In our tests on 11 semiconductors with no atom heavier than tellurium, r²SCAN's split-off energies were typically 5% under the measured ones (in Carrier and Wei, arXiv:cond-mat/0403409), while its gaps are usually too narrow, and its spin splittings have had only one test against measurement (Sakano et al., arXiv:1205.3005)."}, "notes": ["The bands, and so the gap, were made self-consistent with spin–orbit coupling, with no atom moved.", "The crystal has an inversion, which with time reversal keeps every level twofold, so no band's spins are split.", "The remaining notes are on the crystal's structure and ground state.", "The gap in r²SCAN is typically 20 to 30% too narrow, by our tests.", "With spin–orbit coupling a gap in r²SCAN is usually too narrow, so it needn't be nearer the real one than the gap without."], "caution": "The crystal's structure or ground state is in some doubt; see the notes after the results.", "values": {"r²SCAN_gap_without_the_coupling_eV": 2.63, "r²SCAN_gap_with_the_coupling_eV": 2.48, "valence_top_at": "R", "conduction_bottom_at": "Γ", "valence_spin_splitting_meV": 0, "valence_spin_splitting_coefficient_α_eV_Å": 0, "conduction_split_off_energy_eV": 0.44, "conduction_spin_splitting_meV": 0, "conduction_spin_splitting_coefficient_α_eV_Å": 0}, "measured": ["The measured band gap is 3.55 eV, an indirect gap, at room temperature, by spectroscopic ellipsometry, on a bulk crystal, taken here to be of the form with space group Pm-3m (Tyunina et al., Science and Technology of Advanced Materials, 2015).", "A measured gap includes the effects of vibrations and of spin–orbit coupling, which usually narrow it, and an optical one is lower again by the exciton's binding. Where the gap is indirect, a value that isn't said to be direct or indirect may be the lowest direct gap.", "Measured: band gap 3.6 eV (perovskite).", "Measured: band gap 3.5 eV (perovskite, approximate)."], "structure": {"cell": {"a": 3.99}, "sites": [["K", "1a", 0, 0, 0], ["Ta", "1b", 0.5, 0.5, 0.5], ["O", "3c", 0, 0.5, 0.5]], "relaxed_in": "r²SCAN", "starting_structure": "a calculated one from the Open Quantum Materials Database"}, "ground_state": {"method": "r²SCAN", "program": "dft", "energy_above_hull_meV_per_atom": 0, "magnetic_order": "none"}, "notes_on_the_results": {"notes": ["Without the coupling, the valence edge at R has three levels within 3.2 meV. With it, the second pair of levels there lies 2.2 meV lower than the first, and the third 20 meV lower. The closest fit to one threefold level has a split-off energy of 18 meV. That doesn't count as a value, since unrelated levels can fit so small an energy by chance.", "Without the coupling, the conduction edge at Γ has three levels within 12 meV. With it, the second pair of levels there lies 8.0 meV higher than the first, and the third 439 meV higher. That fits one threefold level which the crystal field has split, with a split-off energy of 435 meV, though the levels' orbitals weren't examined.", "The remaining notes are on the crystal's structure and ground state.", "The crystal's relaxation began in space group P4mm with 5 atoms in the primitive cell, and ended within 0.03 Å of the higher symmetry of space group Pm-3m.", "Learned potentials relaxed some other structures of this formula and put them higher, and DFT didn't calculate them, so one may still be lower."]}, "run_times": {"this_property": ["r²SCAN+SOC single point with band energies (5 atoms, 128 k-points, with a search for the band edges over many further k-points): 9 s on 4 vCPUs (Intel Xeon)."]}}